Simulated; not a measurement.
{"formula": "Ti3AuGa2", "space_group": "P4/mmm", "property": "orbital make-up of the electronic states", "method": {"name": "r²SCAN, with Löwdin's projections of the states", "program": "our DFT code", "known_error": "In our tests on 61 crystals, our DFT code and VASP agreed within 0.05 eV on a centre and 1 point on a share nine times in ten, but another choice of orbitals often changes a share by 10 to 60% of itself, and typically moves a centre by 0.1 eV, or by 0.3 for an early metal's d and 0.7 for a metal's p."}, "notes": ["Our DFT code projects the states on free atoms' orbitals, made orthogonal by Löwdin's method, and our own script averages over energy, so counts and shares are approximate.", "A shell's centre is the mean energy of the middle 80% of its filled states, over all its element's atoms, and its marks are the means around their 10% and 90% points. Its count includes its share of the bonds, so a formally empty shell has one too.", "Energies are from the Fermi level, and states are counted down to −12 eV, or −17 for Ti 3d, Ga 4s and Ga 4p. A shell may have gaps between its marks, so its centre is a mean and needn't be a level. Weight in a distant band can pull a mark far out, and the centre too.", "Densities of states are of both spins, and are converged to about 5%, except beside narrow peaks and in dips. Those at the Fermi level are averaged over about 0.1 eV, so beside a steep edge they take in its tail.", "The rest of the states lies in shells that aren't named, such as most elements' outer s, or in no orbital, as between the atoms. Most metals' empty p shells aren't projected on, so their neighbours' counts and shares take in part of that weight.", "These states are calculated without spin–orbit coupling, which would split Au 5d.", "The remaining notes are on the crystal's structure and ground state.", "r²SCAN can give a metal moments that are too large, or that the real one lacks, and can choose the wrong order."], "caution": "The crystal's structure or ground state is in some doubt; see the notes after the results.", "structure": {"cell": {"a": 2.841, "c": 11.819}, "sites": [["Ti", "1a", 0, 0, 0], ["Ti", "2g", 0, 0, 0.3266], ["Au", "1d", 0.5, 0.5, 0.5], ["Ga", "2h", 0.5, 0.5, 0.1643]], "relaxed_in": "r²SCAN", "starting_structure": "a calculated one from the Alexandria database"}, "values": {"filled_shells": {"Ti 3d": {"electrons_per_atom": 3.0, "centre_eV": -1.53, "lower_mark_eV": -5.0, "upper_mark_eV": -0.2}, "Au 5d": {"electrons_per_atom": 9.6, "centre_eV": -5.31, "lower_mark_eV": -6.6, "upper_mark_eV": -3.5}, "Ga 4s": {"electrons_per_atom": 1.1, "centre_eV": -6.95, "lower_mark_eV": -9.5, "upper_mark_eV": -3.3}, "Ga 4p": {"electrons_per_atom": 2.4, "centre_eV": -3.22, "lower_mark_eV": -7.5, "upper_mark_eV": -1.1}}, "states_at_the_fermi_level_per_eV_per_atom": 0.71, "mean_states_per_eV_per_atom_in_ranges_from_the_fermi_level": {"−1.5 to 0 eV": 0.74, "−0.3 to 0 eV": 0.78, "0 to 0.3 eV": 0.54, "0 to 1.5 eV": 0.73}, "shares_at_the_fermi_level_percent": {"Ti 3d": 80, "Ga 4p": 7, "Au 5d": 3, "Ga 4s": 1, "the rest": 8}, "states_at_the_fermi_level_per_eV_per_atom_of_its_element": {"Ti 3d": 1.14, "Au 5d": 0.15, "Ga 4s": 0.016, "Ga 4p": 0.16}}, "ground_state": {"method": "r²SCAN", "program": "our DFT code", "energy_above_hull_meV_per_atom": 17, "magnetic_order": "antiferromagnetic"}, "notes_on_the_results": {"notes": ["Within 1.5 eV of the Fermi level the density of states, per eV and atom and averaged over about 0.1 eV, is highest (1.04) at the upper end of that range. Within 1.5 eV of the Fermi level it is lowest (0.47) at −1.40 eV.", "The remaining notes are on the crystal's structure and ground state.", "In its magnetic order, a distortion shifts atoms by up to 0.02 Å, which is averaged out in the structure that is given."]}, "run_times": {"this_property": ["Our DFT code, r²SCAN single point with density of states (24 atoms, 225 k-points, 1,296-point k-mesh for the density of states, spin-polarised): 7.1 min on 16 vCPUs (AMD EPYC)."]}}